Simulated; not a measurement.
{"formula": "FeNiRh4Al2", "space_group": "P4/mmm", "property": "surface energy and work function", "of": {"face": "(1 0 1)", "terminations": ["FeNi, with 2 Rh at 0.86 Å beneath it as cut", "2 Rh, with 2 Al at 0.86 Å beneath it as cut"]}, "method": {"name": "r²SCAN on a slab", "program": "dft", "known_error": "In our r²SCAN tests on four faces of Fe and Ni, work functions were 0.25 to 1.0 eV too low, and Fe's mean surface energy matched measurement; other magnets' are untested."}, "notes": ["The slab was started in the crystal's magnetic order, and no other was tried at the face.", "The surface stress is rough: in our test on one face of a metal, it went from 0.8 to 1.9 N/m with the mesh and the thickness.", "The moments are sizes, for each element's outermost atoms, however deep those lie. Each is within a sphere whose radius is about 0.4 of its atom's shortest bond, so a change in that bond at the face changes the value by that alone.", "The cut breaks 19.7 Rh–Rh (2.96 to 2.99 Å), 13.1 Fe–Rh (2.57 Å), 13.1 Ni–Rh (2.57 Å), 13.1 Rh–Al (2.57 Å), 9.8 Fe–Al (2.97 Å) and 9.8 Ni–Al (2.97 Å) bonds per nm², for the two new faces together.", "The slab's two sides differ, so its energy and stress are their means, and any pair of numbers is in the order of the terminations.", "The slab is bare and stoichiometric. A learned potential (PET-OMat) chose its cut and starting positions, from which r²SCAN relaxed it, with its middle held. A reconstruction may have been missed, and no other thickness was tried.", "The remaining notes are on the crystal's structure and ground state.", "r²SCAN can give a metal moments that are too large, or that the real one lacks, and can choose the wrong order."], "structure": {"cell": {"a": 4.195, "c": 5.949}, "sites": [["Fe", "1a", 0, 0, 0], ["Ni", "1d", 0.5, 0.5, 0.5], ["Rh", "4i", 0, 0.5, 0.2489], ["Al", "1b", 0, 0, 0.5], ["Al", "1c", 0.5, 0.5, 0]], "relaxed_in": "r²SCAN", "starting_structure": "a calculated one from the Open Quantum Materials Database", "slab": {"atoms": 24, "thickness_A": 10.3, "surface_cell": {"a": 4.19, "b": 7.28, "gamma": 90.0}}}, "values": {"mean_surface_energy_J_per_m2": 2.57, "work_function_eV": [3.95, 4.4], "mean_tensile_surface_stress_averaged_over_directions_N_per_m": 2.4, "outer_atoms_move_out_from_slab_middle_A": [{"Ni": -0.1, "Fe": -0.11}, {"Rh": -0.15}], "moment_within_spheres_of_topmost_atoms_μB": [{"Ni": 1.1, "Fe": 3.4, "Rh": 0.54}, {"Ni": 1.14, "Fe": 3.37, "Rh": 0.5}], "their_moment_within_spheres_in_the_crystal_μB": [{"Ni": 1.06, "Fe": 3.44, "Rh": 0.56}, {"Ni": 1.06, "Fe": 3.44, "Rh": 0.56}]}, "ground_state": {"method": "r²SCAN", "program": "dft", "energy_above_hull_meV_per_atom": 0, "magnetic_order": "ferromagnetic"}, "notes_on_the_results": {"notes": ["Another cut of this face gives 2.63 J/m², as the mean of its two sides.", "Another cut of this face gives 2.55 J/m²."]}, "run_times": {"this_property": ["The learned potential PET-OMat, first guess at the structure, which DFT may not use (8 atoms): 16 s on 4 vCPUs (Intel Xeon).", "The learned potential PET-OMat, screening and relaxations of candidate slabs, 3 runs (at most 96 atoms): from 36 s (1 face) to 2.1 min (13 faces) on 16 vCPUs (AMD EPYC), summing to 3.3 min.", "r²SCAN relaxation in a fixed cell, 5 runs (spin-polarised, cell with vacuum): from 59 s (16 atoms, 81 k-points, 4 steps) to 8.3 min (48 atoms, 25 k-points, 5 steps) on 16 vCPUs, summing to 16 min.", "r²SCAN single point, 9 runs (spin-polarised): from 11 s (8 atoms, 1,859 k-points) to 6.5 min (24 atoms, 104 k-points, cell with vacuum) on 16 vCPUs, summing to 24 min.", "Together these used 11 vCPU-hours.", "These runs were for 5 cuts of its faces together."]}}